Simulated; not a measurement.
{"formula": "SrMg2Hf2O7", "space_group": "I4/mmm", "property": "band gap", "method": {"name": "HSE06, without phonons or spin–orbit coupling, but for the values that name the coupling", "program": "dft"}, "notes": ["The change that spin–orbit coupling makes to the gap is from HSE06 made self-consistent with it.", "Coordinates of k are in the reciprocal axes of the conventional cell."], "values": {"band_gap_eV": 5.33, "gap_type": "indirect", "valence_top_at": "zone-boundary point k = (0.5, 0.5, 0)", "conduction_bottom_at": "Γ", "least_direct_gap_eV": 5.83, "least_direct_gap_at": "Γ", "band_gap_with_spin_orbit_eV": 5.31, "least_direct_gap_with_spin_orbit_eV": 5.72}, "structure": {"cell": {"a": 4.136, "c": 17.422}, "sites": [["Sr", "2a", 0, 0, 0], ["Mg", "4d", 0, 0.5, 0.25], ["Hf", "4e", 0, 0, 0.3838], ["O", "2b", 0, 0, 0.5], ["O", "4e", 0, 0, 0.263], ["O", "8g", 0, 0.5, 0.1196]], "relaxed_in": "r²SCAN", "starting_structure": "a calculated one from the Alexandria database"}, "ground_state": {"method": "r²SCAN", "program": "dft", "energy_above_hull_meV_per_atom": 74, "band_gap_eV": 4.29, "band_gap_with_spin_orbit_eV": 4.26, "magnetic_order": "none"}, "notes_on_the_results": {"on_the_method": {"known_error": "In our tests on crystals other than halides to which it gave 4 to 6 eV, HSE06 missed 14 measured band gaps by 0.4 eV on average, nearly always too narrow, and 28 edges of absorption by as much, either way."}}, "run_times": {"this_property": ["HSE06 single point with band energies, 2 runs (12 atoms): 15 s (25 k-points, bands at 1 k-point) and 20 s (75 k-points, bands at 3 k-points) on 16 vCPUs (AMD EPYC).", "HSE06+SOC single point with band energies (12 atoms, 25 k-points, bands at 1 k-point): 68 s on 16 vCPUs (AMD EPYC).", "Together these used 27 vCPU-minutes."]}}